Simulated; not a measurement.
{"formula": "Cs5BiMo4O16", "space_group": "C2/c", "property": "point defect", "of": {"defect": "interstitial H"}, "method": {"name": "r²SCAN supercell at one k-point, searched from several starting structures in PBEsol, corrected for its size, and set against HSE06's band edges", "program": "VASP 6.6.1, with our DFT code for the band edges and the permittivity, and pydefect 0.10.1 for the correction"}, "notes": ["Charges from +1 to −1 were calculated, in a supercell of 104 atoms whose images lie 11.0 Å apart. There, at one mean-value k-point, away from Γ, VASP relaxed eleven defect structures with PBEsol, and then, with r²SCAN, the best at each charge that the defect held. A relaxation stops, often at its first step in the second functional, once it is predicted to gain under 4 meV more in the first or 8 meV in the second, and that gain is counted. One that runs out of steps may have up to 50 meV left. The size correction (after Kumagai and Oba) uses a static permittivity of 7.6 to 14.1 by axis.", "Only its likeliest places were calculated, so a lower one may have been missed. Only the nearest neighbours are listed, so longer bonds may be left out. In such a compound of Bi and Mo, HSE06's gap may be too wide as well as too narrow, and the levels' depths err with it. The edges' error also passes into the formation energies of charged states, and of those with a shallow or localised carrier.", "The remaining notes are on the crystal's structure and ground state.", "With spin–orbit coupling a gap in r²SCAN is usually too narrow, so it needn't be nearer the real one than the gap without."], "caution": "Some of these results are doubtful; see the notes after them.", "structure": {"cell": {"a": 8.393, "b": 25.449, "c": 10.475, "beta": 109.98}, "sites": [["Cs", "4e", 0, 0.0606, 0.25], ["Cs", "8f", 0.1106, 0.4405, 0.9434], ["Cs", "8f", 0.121, 0.1879, 0.948], ["Bi", "4e", 0, 0.3043, 0.25], ["Mo", "8f", 0.2094, 0.3122, 0.6386], ["Mo", "8f", 0.2247, 0.0725, 0.6468], ["O", "8f", 0.0027, 0.0753, 0.5799], ["O", "8f", 0.0268, 0.31, 0.4829], ["O", "8f", 0.1084, 0.1792, 0.4024], ["O", "8f", 0.1918, 0.363, 0.7453], ["O", "8f", 0.1893, 0.3658, 0.2648], ["O", "8f", 0.1996, 0.4388, 0.4862], ["O", "8f", 0.2119, 0.4809, 0.2419], ["O", "8f", 0.2284, 0.2511, 0.727]], "relaxed_in": "r²SCAN", "starting_structure": "a calculated one from the Materials Project"}, "values": {"host_band_gap_eV": 4.87, "stable_charges": [1, 0, -1], "transition_levels": [{"charges": "+1/0", "above_valence_band_eV": 3.07, "below_conduction_band_eV": 1.8, "kind": "electron localised at the defect"}, {"charges": "0/-1", "above_valence_band_eV": null, "below_conduction_band_eV": null}], "formation_energy_with_fermi_level_at_valence_band_top_eV": {"+1": -2.05, "0": 1.01, "-1": 5.29}, "formation_energy_with_fermi_level_in_mid_gap_eV": 0.38, "growth_for_these_energies": {"favours_the_defect": "most", "chemical_potentials_from_elements_at_0_K_eV": {"H": -0.71}, "in_equilibrium_with": ["H₂ gas at 1000 K and 1 bar"]}, "unpaired_electrons": {"+1": 0, "0": 1, "-1": 0}, "capture_of_a_carrier": {"charge_before": 0, "captures": "hole", "zero_phonon_line_eV": 3.07, "relaxation_energy_eV": 1.26, "mean_phonon_energy_meV": 72, "huang_rhys_factor": null, "classical_barrier_to_nonradiative_capture_eV": 0.65, "emission_peak_if_radiative_eV": 1.81, "emission_width_at_300_K_eV": 0.75}}, "ground_state": {"method": "r²SCAN", "program": "our DFT code", "energy_above_hull_meV_per_atom": 0, "magnetic_order": "none"}, "notes_on_the_results": {"notes": ["Aligned by the mean electrostatic potential, HSE06's valence-band top lies 0.55 eV below r²SCAN's, and its conduction-band bottom 0.30 eV above r²SCAN's, whose gap is 4.03 eV with the supercell's settings. These values leave out spin–orbit coupling, which narrows the ground state's gap by 0.45 eV. Unless it is said below, a deep level stays put while those edges move, so its depth changes by that edge's shift.", "At the level (+1/0) the electron is localised on a single Mo (one with 4 O neighbours). Its energy is taken from the orbital that it fills, in the distorted cell with that orbital empty, since r²SCAN would spread it out, and moves with the conduction-band bottom from r²SCAN to HSE06. The level (0/−1) isn't settled, since if the localised electron comes out too deep, it comes out too near the conduction band. The crossing (+1/−1) doesn't depend on that, and lies 3.67 eV above the valence-band top.", "At a charge of +1, it has 1 O at 1.02 Å, and one O atom has moved 0.9 Å towards it. At a charge of −1, it has 1 Bi at 1.96 Å and 2 Mo at 2.40 to 2.44 Å. At a charge of 0 the defect has the localised electron. 69% of its orbital is on one Mo, with 21% in all on two O nearby. The Mo's 4 bonds to O, of 1.72 to 1.87 Å, lengthen by between 0.03 and 0.10 Å.", "At a charge of 0 the defect can capture a hole from the valence-band top, which frees 3.07 eV. The atoms then move, by 5.3 amu^½ Å in mass-weighted distance, and give 1.26 eV to phonons, so the emission peaks at 1.81 eV. Of that relaxation, 0.33 eV is the correction for the cell's size, mostly for the ions' polarisation beyond it. The motion and its forces are only those within the cell. By the forces that set off that motion, the phonons' mean energy is 72 meV, and so the Huang–Rhys factor is 17. That makes the band 0.71 eV wide at half its height in the cold, and 0.75 eV at 300 K. The two states' parabolas cross 0.65 eV up, which is the classical barrier to capture without light. Any error in HSE06's gap passes into these energies. Stiff modes rule the phonons' mean energy, and far softer ones the atoms' motion, so that Huang–Rhys factor can't be trusted. The hole is taken from its band's edge, though by this method it first traps itself in this crystal, by 0.84 eV, which would lower the zero-phonon line by as much. In our tests in GaN, this method's emission peaks were 0.15 to 0.9 eV too low.", "By this method an electron also traps itself in the perfect crystal, by 0.87 eV, so no more than the rest of its depth binds it to the defect.", "These numbers aren't settled, and are only for information. Counted from the valence-band top, the runs put the level (0/−1) at 4.27 eV.", "H₂ is taken as no richer than at 1000 K and 1 bar, and all else is at 0 K. Steam and hydrogen's other gaseous compounds are counted only as solids at 0 K, so in a crystal that hydrogen reduces easily the true formation energy is higher. With the Fermi level less than 2.05 eV above the valence-band top its energy is below zero, so it would form until it had pushed the Fermi level back.", "The remaining notes are on the crystal's structure and ground state.", "The ground state's band edges weren't searched for again with spin–orbit coupling, so its gap with that may be too wide.", "Without spin–orbit coupling, a wide gap in r²SCAN of an oxide of Bi is typically within about 10% of the measured edge of absorption."], "on_the_method": {"known_error": "This sort of defect wasn't checked systematically, but donors' levels deeper than 0.1 eV were 0.4 eV from measured ones on average, and anion vacancies' 0.6 eV; formation energies were 0.5 eV off for Schottky and Frenkel pairs, nearly all in halides, and a like calculation of neutral oxygen vacancies was 0.8 eV off."}}, "run_times": {"this_property": ["Our DFT code, r²SCAN single point (52 atoms, 10 k-points): 12 s on 16 vCPUs (AMD EPYC).", "Our DFT code, HSE06 single point with band energies (52 atoms, 6 k-points, bands at 1 k-point): 6.3 min on 32 vCPUs (Intel Xeon).", "Our DFT code, r²SCAN single point with band energies (52 atoms, 20 k-points, bands at 4 k-points): 53 s on 16 vCPUs (Intel Xeon).", "Our DFT code, r²SCAN DFPT Γ-point phonons, permittivity and Born charges with their ground state (52 atoms, 10 k-points, further k-points of its own for the field's response): 4.5 min on 16 vCPUs (AMD EPYC).", "pydefect, finite-size charge corrections, 17 runs: 2 to 4 s each on 4 vCPUs (AMD EPYC), summing to 48 s.", "Its runs, timed or not, include those on the perfect crystal, and any on an element, but not those behind its hull of competing phases."]}}